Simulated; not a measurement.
{"formula": "C6H14Cl3N2NaO8", "space_group": "P-1", "property": "spin–orbit splittings at the band edges", "method": {"name": "r²SCAN with spin–orbit coupling", "program": "dft", "known_error": "In our tests on 11 semiconductors with no atom heavier than tellurium, r²SCAN's split-off energies were typically 5% under the measured ones (in Carrier and Wei, arXiv:cond-mat/0403409), while its gaps are usually too narrow, and its spin splittings have had only one test against measurement (Sakano et al., arXiv:1205.3005)."}, "notes": ["The bands, and so the gap, were made self-consistent with spin–orbit coupling, with no atom moved.", "The crystal has an inversion, which with time reversal keeps every level twofold, so no band's spins are split.", "Coordinates of k are in the reciprocal axes of the conventional cell.", "The remaining notes are on the crystal's structure and ground state.", "The gap in r²SCAN+rVV10 is typically 20 to 30% too narrow, by our tests."], "structure": {"cell": {"a": 6.44, "b": 8.383, "c": 13.56, "alpha": 78.86, "beta": 80.05, "gamma": 89.18}, "sites": [["Na", "2i", 0.2445, 0.4277, 0.0165], ["C", "2i", 0.2515, 0.5769, 0.5029], ["C", "2i", 0.2635, 0.4386, 0.457], ["C", "2i", 0.2794, 0.727, 0.4335], ["C", "2i", 0.3015, 0.4575, 0.3514], ["C", "2i", 0.3159, 0.7328, 0.33], ["C", "2i", 0.339, 0.8941, 0.2564], ["O", "2i", 0.0806, 0.5348, 0.8779], ["O", "2i", 0.142, 0.2756, 0.7789], ["O", "2i", 0.1444, 0.1552, 0.0538], ["O", "2i", 0.1757, 0.8249, 0.7344], ["O", "2i", 0.1709, 0.9554, 0.2326], ["O", "2i", 0.268, 0.8973, 0.963], ["O", "2i", 0.4227, 0.6256, 0.0726], ["O", "2i", 0.4775, 0.0484, 0.7761], ["N", "2i", 0.215, 0.5673, 0.604], ["N", "2i", 0.3283, 0.5999, 0.2881], ["H", "2i", 0.0283, 0.2037, 0.7735], ["H", "2i", 0.0586, 0.8982, 0.7287], ["H", "2i", 0.0978, 0.4458, 0.84], ["H", "2i", 0.1211, 0.6351, 0.8285], ["H", "2i", 0.1626, 0.0965, 0.1217], ["H", "2i", 0.1284, 0.8702, 0.9494], ["H", "2i", 0.2025, 0.0776, 0.0108], ["H", "2i", 0.1949, 0.4578, 0.6527], ["H", "2i", 0.2082, 0.6701, 0.6337], ["H", "2i", 0.266, 0.2072, 0.7782], ["H", "2i", 0.2964, 0.893, 0.7343], ["H", "2i", 0.3577, 0.9345, 0.8966], ["H", "2i", 0.3683, 0.7293, 0.0408], ["H", "2i", 0.389, 0.6185, 0.1468], ["Cl", "2i", 0.2295, 0.251, 0.5354], ["Cl", "2i", 0.2644, 0.9053, 0.4785], ["Cl", "2i", 0.3158, 0.2886, 0.2949]], "relaxed_in": "r²SCAN+rVV10", "starting_structure": "a measured one from the Crystallography Open Database"}, "values": {"r²SCAN_gap_without_the_coupling_eV": 3.64, "r²SCAN_gap_with_the_coupling_eV": 3.64, "valence_top_at": "near k = (0, 0.5, 0.08)", "conduction_bottom_at": "near k = (0, 0, 0.33)", "valence_spin_splitting_meV": 0, "valence_spin_splitting_coefficient_α_eV_Å": 0, "conduction_spin_splitting_meV": 0, "conduction_spin_splitting_coefficient_α_eV_Å": 0}, "ground_state": {"method": "r²SCAN+rVV10", "program": "dft", "energy_above_hull_meV_per_atom": 167, "magnetic_order": "none"}, "notes_on_the_results": {"notes": ["Without the coupling, neither edge is a threefold level that lies clear of the other bands, so no split-off energy is given."]}, "run_times": {"this_property": ["r²SCAN single point, 2 runs (68 atoms): 12 s (18 k-points) and 30 s (72 k-points) on 16 vCPUs (AMD EPYC).", "r²SCAN single point with band energies, 3 runs (68 atoms, 18 k-points): from 16 s (bands at 15 k-points) to 39 s (bands at 95 k-points) on 16 vCPUs (AMD EPYC), summing to 80 s.", "r²SCAN+SOC single point with band energies (68 atoms, 18 k-points, with a search for the band edges over many further k-points): 43 s on 16 vCPUs (AMD EPYC).", "Together these used 44 vCPU-minutes."]}}